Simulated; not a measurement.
{"formula": "KPbSnBr6", "space_group": "P-31c", "property": "magnetic ground state among collinear orders", "method": {"name": "r²SCAN+rVV10", "program": "dft", "known_error": "On insulators without a U in our tests, it told rightly whether a magnet has a net moment or is an antiferromagnet in 124 of 135, missed measured ordered moments by 0.4 μB on average, and gave an order to 9 of 22 that really have none. Its competing phases and elements may have used any of our builds. Put on one zero, their energies agreed within 0.13 meV per atom in nine of ten, but about one magnetic run in fifty ended in another state."}, "notes": ["The moments are spins alone, and a site's is that within a sphere whose radius is about 0.4 of its atom's shortest bond.", "The values with spin–orbit coupling rest on a further run, with no atom moved and the spins started along c. All the others leave it out.", "Without spin–orbit coupling, the gap in r²SCAN+rVV10 of a compound of Pb, Bi or Po can be far wider than the real one, as it is in PbTe and Bi₂Te₃."], "caution": "Some of these results are doubtful; see the notes after them.", "structure": {"cell": {"a": 7.5, "c": 13.463}, "sites": [["K", "2b", 0, 0, 0], ["Pb", "2c", "1/3", "2/3", 0.25], ["Sn", "2d", "2/3", "1/3", 0.25], ["Br", "12i", 0.0247, 0.3773, 0.6278]], "relaxed_in": "r²SCAN+rVV10", "starting_structure": "a calculated one from the Alexandria database"}, "values": {"magnetic_order": "ferromagnetic", "kind_of_order_is_decided_in_this_method": false, "net_moment_μB_per_formula_unit": 1.0, "magnetisation_T": 0.036, "site_moments_μB": {"Sn": 0.25, "Br": 0.09}, "with_spin_orbit": {"sizes_of_spin_moments_μB": {"Sn": 0.25}, "net_spin_moment_μB_per_formula_unit": 0.99}, "without_it_on_the_same_k_points": {"sizes_of_spin_moments_μB": {"Sn": 0.25}, "net_spin_moment_μB_per_formula_unit": 1.0}, "list_of_orders": [{"order": "parallel spins", "energy_meV_per_magnetic_atom": 0}, {"order": "spins opposed in 2/3 of the Sn–Sn pairs at 7.50 Å and 1/3 at 8.00 Å", "energy_meV_per_magnetic_atom": 0.1}, {"order": "spins opposed in none of the Sn–Sn pairs at 7.50 Å and half at 8.00 Å", "energy_meV_per_magnetic_atom": 0.2}, {"order": "spins opposed in 2/3 of the Sn–Sn pairs at 7.50 Å and half at 8.00 Å", "energy_meV_per_magnetic_atom": 0.3}]}, "ground_state": {"method": "r²SCAN+rVV10", "program": "dft", "energy_above_hull_meV_per_atom": 95}, "notes_on_the_results": {"notes": ["By their coarse meshes of k-points, the list's energies can be several meV off.", "The magnetic order is undecided, since the lowest states are too close to rank with confidence. One of them has opposed spins and no net moment, and the values are for another. The spins lie 7.5 Å or more apart and hardly couple, so they would be paramagnetic at all but the lowest temperatures.", "This is the lowest state found from seven collinear starts. The list's distances and energies, per Sn, are from rougher runs with fewer k-points, on the structure relaxed from parallel spins. With the full k-points, and relaxed only where that promised a gain, the best other state lies 0.1 meV per Sn higher. The gap depends on the order: in r²SCAN+rVV10 and on the same k-points, another state, with opposed spins and no net moment, has a gap that is 0.08 eV wider. The list leaves out further states, from +0.4 up."]}}